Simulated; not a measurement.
{"formula": "Hf2Pd9Sn", "space_group": "P4/mmm", "property": "electric field gradients and quadrupole couplings", "method": {"name": "r²SCAN", "program": "dft", "known_error": "In our tests on 74 crystals, 83 quadrupole couplings of various elements lay typically 10% from the measured ones, and within 25% four times in five, though small ones can be far off."}, "notes": ["Spin–orbit coupling is left out, which can move the gradients at and beside Hf and Sn. In our tests it moved some heavy elements' by next to nothing, and Bi's in Bi₂Se₃ by over half."], "caution": "Some of these results are doubtful; see the notes after them.", "values": {"sites": null}, "structure": {"cell": {"a": 3.985, "c": 11.98}, "sites": [["Hf", "2g", 0, 0, 0.3335], ["Pd", "1c", 0.5, 0.5, 0], ["Pd", "2e", 0, 0.5, 0.5], ["Pd", "2h", 0.5, 0.5, 0.3345], ["Pd", "4i", 0, 0.5, 0.1708], ["Sn", "1a", 0, 0, 0]], "relaxed_in": "r²SCAN", "starting_structure": "a calculated one from the Alexandria database"}, "ground_state": {"method": "r²SCAN", "program": "dft", "energy_above_hull_meV_per_atom": 0, "magnetic_order": "none"}, "notes_on_the_results": {"notes": ["The gradients are for atoms at rest. Vzz is the tensor's principal value of largest size, in 10²¹ V/m², and η its asymmetry. C_Q is the size of eQVzz/h, for ¹⁷⁷Hf, which has spin 7/2 and Q = +3370 mb (Stone, IAEA, INDC(NDS)-0833, 2021). A site's number counts its element's sites in the structure's order. None is given as a value, since a gradient at Hf didn't settle.", "The gradient at Hf didn't settle, since its Vzz of about +0.11 changes by 0.05 on a coarser mesh of k-points.", "Vzz at other sites: Pd1 −8.96, Pd2 −9.28, Pd3 −9.73, Pd4 −9.96, Sn +1.56.", "At another element's site that isn't called unsure, a coarser mesh of k-points may change the gradient by up to a quarter, or by 0.04 × 10²¹ V/m² where it is small."]}, "run_times": {"this_property": ["r²SCAN single point with electric field gradients (12 atoms, 972 k-points): 23 s on 16 vCPUs (AMD EPYC).", "r²SCAN single point with electric field gradients (12 atoms, 486 k-points): 39 s on 4 vCPUs (AMD EPYC).", "Together these used 8.7 vCPU-minutes."]}}